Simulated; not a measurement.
{"series": "Interstitials in monolayer WSe₂", "what_changes": "what is put in", "about": "These values are gathered from the members' own records, and the series may have further members that aren't given here. A pair of members is compared in the methods that have both. The methods disagree on it if two put it in opposite orders, each by more than any stated margin, and it's otherwise too close to tell if one is within that margin. Signs are counted likewise. A percentage is null where the mean size is within the margin. Agreement between methods doesn't show that they're right.", "quantities": [{"quantity": "the neutral defect's formation energy, with every element from its own phase, in eV", "methods_and_checks": ["Plane-wave DFT, of single defects or pairs in free-standing monolayers, in cells of 72 to 252 sites at Γ, with no spin–orbit coupling. Each charge's lowest shape and spin was searched for, and charged cells are corrected to a lone defect. HSE06, r²SCAN+rVV10 and rev-vdW-DF2 are relaxed on their own lattices. The screened hybrid, whose exact exchange follows the sheet's screening, is a single point on HSE06's structure. X_Y is X on a site of Y, v a vacancy, ad an adatom and i an interstitial. The levels missed their lab check, by about 15% of the gap against 12 that were measured on substrates, and ordered those no better than chance. HSE06's type of doping was right in 24 of 26 cases. No formation energy was checked against a measurement."], "members": [{"member": "H_i", "HSE06": 1.45, "r²SCAN+rVV10": 1.38, "rev-vdW-DF2": 1.37}, {"member": "Li_i", "note": "At the charge 0 the same atoms were 2.9 eV lower as another defect, in HSE06, which isn't counted.", "HSE06": 3.37, "r²SCAN+rVV10": 3.34, "rev-vdW-DF2": 3.52}, {"member": "Be_i", "HSE06": 2.82, "r²SCAN+rVV10": 2.89, "rev-vdW-DF2": 2.76}, {"member": "B_i", "note": "At the charge 0 the same atoms were 0.1 eV lower as another defect, in HSE06, which isn't counted.", "HSE06": 3.0, "r²SCAN+rVV10": 3.02, "rev-vdW-DF2": 2.91}, {"member": "C_i", "note": "At the charge 0 the same atoms were 0.6 eV lower as another defect, in HSE06, which isn't counted.", "HSE06": 3.82, "r²SCAN+rVV10": 3.7, "rev-vdW-DF2": 3.45}, {"member": "O_i", "HSE06": 0.15, "r²SCAN+rVV10": -0.38, "rev-vdW-DF2": -0.49}, {"member": "Al_i", "note": "At the charge 0 the same atoms were 1.7 eV lower as another defect, in HSE06, which isn't counted.", "HSE06": 4.45, "r²SCAN+rVV10": 4.41, "rev-vdW-DF2": 4.35}, {"member": "Si_i", "note": "At the charge 0 the same atoms were 1.3 eV lower as another defect, in HSE06, which isn't counted.", "HSE06": 3.75, "r²SCAN+rVV10": 3.82, "rev-vdW-DF2": 3.76}, {"member": "P_i", "note": "The defect overlaps its images, so this value depends on the cell's size. In r²SCAN+rVV10 it moves by +0.16 eV from Γ to the zone's boundary. In r²SCAN+rVV10 and rev-vdW-DF2 a carrier spreads over the cell, unlike in HSE06. At the charge 0 the same atoms were 3.3 eV lower as another defect, in HSE06, which isn't counted.", "HSE06": 4.44, "r²SCAN+rVV10": 4.46, "rev-vdW-DF2": 4.25}, {"member": "Ti_i", "note": "At the charge 0 the same atoms were 0.9 eV lower as another defect, in HSE06, which isn't counted.", "HSE06": 3.15, "r²SCAN+rVV10": 3.12, "rev-vdW-DF2": 3.2}, {"member": "V_i", "note": "Its reservoir is a metal that HSE06 suits poorly. At the charge 0 the same atoms were 0.5 eV lower as another defect, in HSE06, which isn't counted.", "HSE06": 3.05, "r²SCAN+rVV10": 3.32, "rev-vdW-DF2": 3.4}, {"member": "Cr_i", "note": "Its reservoir is a metal that HSE06 suits poorly. At the charge 0 the same atoms were 2.1 eV lower as another defect, in HSE06, which isn't counted.", "HSE06": 4.49, "r²SCAN+rVV10": 4.09, "rev-vdW-DF2": 3.91}, {"member": "Mn_i", "note": "Its reservoir is a metal that HSE06 suits poorly. At the charge 0, r²SCAN+rVV10 has another shape or spin than HSE06, and rev-vdW-DF2 starts from that. At the charge 0 the same atoms were 1.7 eV lower as another defect, in HSE06, which isn't counted.", "HSE06": 3.87, "r²SCAN+rVV10": 3.4, "rev-vdW-DF2": 3.5}, {"member": "Fe_i", "note": "Its reservoir is a metal that HSE06 suits poorly. At the charge 0 the same atoms were 0.5 eV lower as another defect, in HSE06, which isn't counted. ", "HSE06": 3.94, "r²SCAN+rVV10": 3.8, "rev-vdW-DF2": 3.55}, {"member": "Co_i", "note": "Its reservoir is a metal that HSE06 suits poorly. At the charge 0 the same atoms were 0.5 eV lower as another defect, in HSE06, which isn't counted.", "HSE06": 3.27, "r²SCAN+rVV10": 3.31, "rev-vdW-DF2": 3.17}, {"member": "Ni_i", "note": "Its reservoir is a metal that HSE06 suits poorly. At the charge 0 the same atoms were 0.4 eV lower as another defect, in HSE06, which isn't counted.", "HSE06": 2.43, "r²SCAN+rVV10": 2.38, "rev-vdW-DF2": 2.29}, {"member": "Se_i", "note": "At the charge 0 the same atoms were 4.9 eV lower as another defect, in HSE06, which isn't counted.", "HSE06": 6.3, "r²SCAN+rVV10": 6.11, "rev-vdW-DF2": 5.81}, {"member": "Nb_i", "note": "At the charge 0 the same atoms were 1.6 eV lower as another defect, in HSE06, which isn't counted.", "HSE06": 4.57, "r²SCAN+rVV10": 4.58, "rev-vdW-DF2": 4.66}, {"member": "Mo_i", "note": "At the charge 0 the same atoms were 1.4 eV lower as another defect, in HSE06, which isn't counted.", "HSE06": 5.13, "r²SCAN+rVV10": 5.16, "rev-vdW-DF2": 5.11}, {"member": "Ru_i", "note": "Its reservoir is a metal that HSE06 suits poorly. At the charge 0 the same atoms were 0.5 eV lower as another defect, in HSE06, which isn't counted.", "HSE06": 4.65, "r²SCAN+rVV10": 4.79, "rev-vdW-DF2": 4.62}, {"member": "Pd_i", "note": "Its reservoir is a metal that HSE06 suits poorly. At the charge 0 the same atoms were 3.7 eV lower as another defect, in HSE06, which isn't counted.", "HSE06": 5.33, "r²SCAN+rVV10": 5.42, "rev-vdW-DF2": 5.1}, {"member": "Hf_i", "note": "At the charge 0 the same atoms were 1.5 eV lower as another defect, in HSE06, which isn't counted.", "HSE06": 4.0, "r²SCAN+rVV10": 3.86, "rev-vdW-DF2": 3.95}, {"member": "Ta_i", "note": "At the charge 0 the same atoms were 2.1 eV lower as another defect, in HSE06, which isn't counted.", "HSE06": 4.89, "r²SCAN+rVV10": 4.89, "rev-vdW-DF2": 4.95}, {"member": "W_i", "note": "At the charge 0 the same atoms were 1.5 eV lower as another defect, in HSE06, which isn't counted.", "HSE06": 5.69, "r²SCAN+rVV10": 5.69, "rev-vdW-DF2": 5.59}, {"member": "Re_i", "note": "Its reservoir is a metal that HSE06 suits poorly. At the charge 0 the same atoms were 1.4 eV lower as another defect, in HSE06, which isn't counted.", "HSE06": 5.98, "r²SCAN+rVV10": 6.0, "rev-vdW-DF2": 5.91}, {"member": "Pt_i", "note": "Its reservoir is a metal that HSE06 suits poorly. At the charge 0 the same atoms were 1.4 eV lower as another defect, in HSE06, which isn't counted.", "HSE06": 4.3, "r²SCAN+rVV10": 4.41, "rev-vdW-DF2": 4.21}, {"member": "Au_i", "note": "At the charge 0 the same atoms were 4.4 eV lower as another defect, in HSE06, which isn't counted.", "HSE06": 6.89, "r²SCAN+rVV10": 6.67, "rev-vdW-DF2": 6.42}], "agreement": {"margin": 0.1, "all methods": {"on_each_member's_sign": {"agree": 26, "disagree": 1}, "on_each_pair's_order": {"agree": 318, "disagree": 4, "too_close_to_tell": 29}}, "r²SCAN+rVV10 against HSE06": {"on_each_member's_sign": {"agree": 26, "disagree": 1}, "on_each_pair's_order": {"agree": 325, "disagree": 2, "too_close_to_tell": 24}, "mean_difference": -0.057, "mean_absolute_difference_as_percent_of_the_mean_size": 3.0, "mean_absolute_difference_in_changes_between_members_as_percent_of_their_mean_size": 11.8}, "rev-vdW-DF2 against HSE06": {"on_each_member's_sign": {"agree": 26, "disagree": 1}, "on_each_pair's_order": {"agree": 324, "disagree": 4, "too_close_to_tell": 23}, "mean_difference": -0.146, "mean_absolute_difference_as_percent_of_the_mean_size": 4.9, "mean_absolute_difference_in_changes_between_members_as_percent_of_their_mean_size": 15.9}}}, {"quantity": "the (+1/0) level, in eV above the middle of each method's own gap", "methods_and_checks": ["Plane-wave DFT, of single defects or pairs in free-standing monolayers, in cells of 72 to 252 sites at Γ, with no spin–orbit coupling. Each charge's lowest shape and spin was searched for, and charged cells are corrected to a lone defect. HSE06, r²SCAN+rVV10 and rev-vdW-DF2 are relaxed on their own lattices. The screened hybrid, whose exact exchange follows the sheet's screening, is a single point on HSE06's structure. X_Y is X on a site of Y, v a vacancy, ad an adatom and i an interstitial. The levels missed their lab check, by about 15% of the gap against 12 that were measured on substrates, and ordered those no better than chance. HSE06's type of doping was right in 24 of 26 cases. No formation energy was checked against a measurement."], "members": [{"member": "H_i", "note": "HSE06's gap is 2.08 eV.", "HSE06": 0.23, "screened hybrid": 0.26, "r²SCAN+rVV10": 0.25, "rev-vdW-DF2": 0.23}, {"member": "Li_i", "note": "Its atoms didn't stay as named."}, {"member": "Be_i", "note": "HSE06's gap is 2.08 eV.", "HSE06": -0.26, "screened hybrid": -0.13, "r²SCAN+rVV10": -0.14, "rev-vdW-DF2": -0.24}, {"member": "B_i", "note": "HSE06's gap is 2.08 eV. At the charge 0 the same atoms were 0.1 eV lower as another defect, in HSE06, which isn't counted.", "HSE06": -0.35, "screened hybrid": -0.34, "r²SCAN+rVV10": -0.32, "rev-vdW-DF2": -0.32}, {"member": "C_i", "note": "HSE06's gap is 2.08 eV. At the charge 0 the same atoms were 0.6 eV lower as another defect, in HSE06, which isn't counted.", "HSE06": -1.12, "screened hybrid": -1.07, "r²SCAN+rVV10": -1.03, "rev-vdW-DF2": -1.02}, {"member": "O_i", "note": "No such level was found in or near the gap."}, {"member": "Al_i", "note": "HSE06's gap is 2.08 eV. At the charge 0 the same atoms were 1.7 eV lower as another defect, in HSE06, which isn't counted.", "HSE06": -0.74, "screened hybrid": -0.65, "r²SCAN+rVV10": -0.63, "rev-vdW-DF2": -0.71}, {"member": "Si_i", "note": "HSE06's gap is 2.08 eV. At the charge 0 the same atoms were 1.3 eV lower as another defect, in HSE06, which isn't counted. This interstitial is highly metastable, and pushes one of the host's atoms off its site at only some charges. Each form is the lowest that stayed inside the sheet, so its levels and its stable and mid-gap charges may join different centres, and depend on which forms count.", "HSE06": -1.08, "screened hybrid": -1.02, "r²SCAN+rVV10": -0.93, "rev-vdW-DF2": -0.96}, {"member": "P_i", "note": "HSE06's gap is 2.08 eV. In r²SCAN+rVV10, rev-vdW-DF2 and r²SCAN+rVV10 with spin–orbit coupling a carrier spreads over the cell, unlike in HSE06. At the charge 0 the same atoms were 3.3 eV lower as another defect, in HSE06, which isn't counted. This interstitial is highly metastable, and pushes one of the host's atoms off its site at only some charges. Each form is the lowest that stayed inside the sheet, so its levels and its stable and mid-gap charges may join different centres, and depend on which forms count.", "HSE06": 0.43, "screened hybrid": 0.45, "r²SCAN+rVV10": 0.42, "rev-vdW-DF2": 0.32}, {"member": "Ti_i", "note": "HSE06's gap is 2.08 eV. At the charge 0 the same atoms were 0.9 eV lower as another defect, in HSE06, which isn't counted.", "HSE06": -0.89, "screened hybrid": -0.82, "r²SCAN+rVV10": -0.8, "rev-vdW-DF2": -0.82}, {"member": "V_i", "note": "HSE06's gap is 2.08 eV. At the charge 0 the same atoms were 0.5 eV lower as another defect, in HSE06, which isn't counted.", "HSE06": -0.04, "screened hybrid": 0.04, "r²SCAN+rVV10": 0.04, "rev-vdW-DF2": 0.05}, {"member": "Cr_i", "note": "HSE06's gap is 2.08 eV. At the charge +1 the same atoms were 1.1 eV lower as another defect, in r²SCAN+rVV10's rough search, which isn't counted. At the charge 0 the same atoms were 2.1 eV lower as another defect, in HSE06, which isn't counted.", "HSE06": -0.29, "screened hybrid": -0.19, "r²SCAN+rVV10": -0.17, "rev-vdW-DF2": -0.14}, {"member": "Mn_i", "note": "HSE06's gap is 2.08 eV. At the charge 0, r²SCAN+rVV10 has another shape or spin than HSE06, and rev-vdW-DF2 starts from that. At the charge +1 the same atoms were 1.1 eV lower as another defect, in r²SCAN+rVV10's rough search, which isn't counted. At the charge 0 the same atoms were 1.7 eV lower as another defect, in HSE06, which isn't counted.", "HSE06": -0.51, "screened hybrid": -0.41, "r²SCAN+rVV10": -0.37, "rev-vdW-DF2": -0.33}, {"member": "Fe_i", "note": "HSE06's gap is 2.08 eV. At the charge +1 the same atoms were 0.2 eV lower as another defect, in r²SCAN+rVV10's rough search, which isn't counted. At the charge 0 the same atoms were 0.5 eV lower as another defect, in HSE06, which isn't counted. ", "HSE06": -0.39, "screened hybrid": -0.35, "r²SCAN+rVV10": -0.3, "rev-vdW-DF2": -0.35}, {"member": "Co_i", "note": "HSE06's gap is 2.08 eV. At the charge +1, r²SCAN+rVV10 has another shape or spin than HSE06, and rev-vdW-DF2 starts from that. At the charge +1 the same atoms were 0.4 eV lower as another defect, in r²SCAN+rVV10's rough search, which isn't counted. At the charge 0 the same atoms were 0.5 eV lower as another defect, in HSE06, which isn't counted.", "HSE06": -1.17, "screened hybrid": -1.05, "r²SCAN+rVV10": -0.94, "rev-vdW-DF2": -0.76}, {"member": "Ni_i", "note": "No such level was found in or near the gap."}, {"member": "Se_i", "note": "HSE06's gap is 2.08 eV. At the charge 0 the same atoms were 4.9 eV lower as another defect, in HSE06, which isn't counted.", "HSE06": -0.34, "screened hybrid": -0.29, "r²SCAN+rVV10": -0.27, "rev-vdW-DF2": -0.33}, {"member": "Nb_i", "note": "HSE06's gap is 2.08 eV. At the charge +1 the same atoms were 1.2 eV lower as another defect, in r²SCAN+rVV10's rough search, which isn't counted. At the charge 0 the same atoms were 1.6 eV lower as another defect, in HSE06, which isn't counted.", "HSE06": 0.03, "screened hybrid": 0.04, "r²SCAN+rVV10": 0.04, "rev-vdW-DF2": 0.03}, {"member": "Mo_i", "note": "HSE06's gap is 2.08 eV. At the charge 0 the same atoms were 1.4 eV lower as another defect, in HSE06, which isn't counted.", "HSE06": -0.49, "screened hybrid": -0.46, "r²SCAN+rVV10": -0.46, "rev-vdW-DF2": -0.53}, {"member": "Ru_i", "note": "HSE06's gap is 2.08 eV. At the charge +1 the same atoms were 0.7 eV lower as another defect, in r²SCAN+rVV10's rough search, which isn't counted. At the charge 0 the same atoms were 0.5 eV lower as another defect, in HSE06, which isn't counted.", "HSE06": -0.83, "screened hybrid": -0.91, "r²SCAN+rVV10": -0.8, "rev-vdW-DF2": -0.92}, {"member": "Pd_i", "note": "HSE06's gap is 2.08 eV. At the charge +1 the same atoms were 2.2 eV lower as another defect, in r²SCAN+rVV10's rough search, which isn't counted. At the charge 0 the same atoms were 3.7 eV lower as another defect, in HSE06, which isn't counted. This interstitial is highly metastable, and pushes one of the host's atoms off its site at only some charges. Each form is the lowest that stayed inside the sheet, so its levels and its stable and mid-gap charges may join different centres, and depend on which forms count.", "HSE06": -0.45, "screened hybrid": -0.45, "r²SCAN+rVV10": -0.39, "rev-vdW-DF2": -0.57}, {"member": "Hf_i", "note": "HSE06's gap is 2.08 eV. At the charge 0 the same atoms were 1.5 eV lower as another defect, in HSE06, which isn't counted.", "HSE06": -0.82, "screened hybrid": -0.75, "r²SCAN+rVV10": -0.73, "rev-vdW-DF2": -0.76}, {"member": "Ta_i", "note": "HSE06's gap is 2.08 eV. At the charge +1 the same atoms were 1.2 eV lower as another defect, in r²SCAN+rVV10's rough search, which isn't counted. At the charge 0 the same atoms were 2.1 eV lower as another defect, in HSE06, which isn't counted.", "HSE06": 0.02, "screened hybrid": 0.03, "r²SCAN+rVV10": 0.04, "rev-vdW-DF2": 0.03}, {"member": "W_i", "note": "HSE06's gap is 2.08 eV. At the charge 0 the same atoms were 1.5 eV lower as another defect, in HSE06, which isn't counted.", "HSE06": -0.51, "screened hybrid": -0.48, "r²SCAN+rVV10": -0.48, "rev-vdW-DF2": -0.55}, {"member": "Re_i", "note": "HSE06's gap is 2.08 eV. At the charge +1 the same atoms were 1.4 eV lower as another defect, in r²SCAN+rVV10's rough search, which isn't counted. At the charge 0 the same atoms were 1.4 eV lower as another defect, in HSE06, which isn't counted. This interstitial is highly metastable, and pushes one of the host's atoms off its site at only some charges. Each form is the lowest that stayed inside the sheet, so its levels and its stable and mid-gap charges may join different centres, and depend on which forms count.", "HSE06": -0.26, "screened hybrid": -0.31, "r²SCAN+rVV10": -0.33, "rev-vdW-DF2": -0.36}, {"member": "Pt_i", "note": "HSE06's gap is 2.08 eV. At the charge +1 the same atoms were 0.7 eV lower as another defect, in r²SCAN+rVV10's rough search, though against the neutral state the counted one then gained most of that in the main cell. At the charge 0 the same atoms were 1.4 eV lower as another defect, in HSE06, which isn't counted.", "HSE06": -0.84, "screened hybrid": -0.83, "r²SCAN+rVV10": -0.83, "rev-vdW-DF2": -0.85}, {"member": "Au_i", "note": "HSE06's gap is 2.08 eV. At the charge +1 the same atoms were 3.8 eV lower as another defect, in r²SCAN+rVV10's rough search, which isn't counted. At the charge 0 the same atoms were 4.4 eV lower as another defect, in HSE06, which isn't counted.", "HSE06": -0.6, "screened hybrid": -0.59, "r²SCAN+rVV10": -0.6, "rev-vdW-DF2": -0.55}], "agreement": {"margin": 0.1, "all methods": {"on_each_member's_sign": {"agree": 21, "disagree": 0, "too_close_to_tell": 3}, "on_each_pair's_order": {"agree": 218, "disagree": 1, "too_close_to_tell": 57}}, "screened hybrid against HSE06": {"on_each_member's_sign": {"agree": 21, "disagree": 0, "too_close_to_tell": 3}, "on_each_pair's_order": {"agree": 232, "disagree": 0, "too_close_to_tell": 44}, "mean_difference": 0.0413, "mean_absolute_difference_as_percent_of_the_mean_size": 9.9, "mean_absolute_difference_in_changes_between_members_as_percent_of_their_mean_size": 11.6}, "r²SCAN+rVV10 against HSE06": {"on_each_member's_sign": {"agree": 21, "disagree": 0, "too_close_to_tell": 3}, "on_each_pair's_order": {"agree": 229, "disagree": 0, "too_close_to_tell": 47}, "mean_difference": 0.0642, "mean_absolute_difference_as_percent_of_the_mean_size": 13.4, "mean_absolute_difference_in_changes_between_members_as_percent_of_their_mean_size": 14.7}, "rev-vdW-DF2 against HSE06": {"on_each_member's_sign": {"agree": 21, "disagree": 0, "too_close_to_tell": 3}, "on_each_pair's_order": {"agree": 221, "disagree": 1, "too_close_to_tell": 54}, "mean_difference": 0.0358, "mean_absolute_difference_as_percent_of_the_mean_size": 14.8, "mean_absolute_difference_in_changes_between_members_as_percent_of_their_mean_size": 24.1}}}, {"quantity": "the (0/-1) level, in eV above the middle of each method's own gap", "methods_and_checks": ["Plane-wave DFT, of single defects or pairs in free-standing monolayers, in cells of 72 to 252 sites at Γ, with no spin–orbit coupling. Each charge's lowest shape and spin was searched for, and charged cells are corrected to a lone defect. HSE06, r²SCAN+rVV10 and rev-vdW-DF2 are relaxed on their own lattices. The screened hybrid, whose exact exchange follows the sheet's screening, is a single point on HSE06's structure. X_Y is X on a site of Y, v a vacancy, ad an adatom and i an interstitial. The levels missed their lab check, by about 15% of the gap against 12 that were measured on substrates, and ordered those no better than chance. HSE06's type of doping was right in 24 of 26 cases. No formation energy was checked against a measurement."], "members": [{"member": "H_i", "note": "HSE06's gap is 2.08 eV.", "HSE06": 1.14, "screened hybrid": 1.14, "r²SCAN+rVV10": 1.06, "rev-vdW-DF2": 1.0}, {"member": "Li_i", "note": "HSE06's gap is 2.08 eV. At the charge 0 the same atoms were 2.9 eV lower as another defect, in HSE06, which isn't counted. At the charge -1 the same atoms were 2.1 eV lower as another defect, in r²SCAN+rVV10's rough search, which isn't counted.", "HSE06": 0.53, "screened hybrid": 0.54, "r²SCAN+rVV10": 0.46, "rev-vdW-DF2": 0.27}, {"member": "Be_i", "note": "HSE06's gap is 2.08 eV.", "HSE06": 0.48, "screened hybrid": 0.5, "r²SCAN+rVV10": 0.51, "rev-vdW-DF2": 0.54}, {"member": "B_i", "note": "HSE06's gap is 2.08 eV. At the charge 0 the same atoms were 0.1 eV lower as another defect, in HSE06, which isn't counted.", "HSE06": 0.22, "screened hybrid": 0.28, "r²SCAN+rVV10": 0.29, "rev-vdW-DF2": 0.24}, {"member": "C_i", "note": "No such level was found in or near the gap."}, {"member": "O_i", "note": "HSE06's gap is 2.08 eV.", "HSE06": 1.29, "screened hybrid": 1.25, "r²SCAN+rVV10": 1.18, "rev-vdW-DF2": 1.08}, {"member": "Al_i", "note": "HSE06's gap is 2.08 eV. At the charge -1, r²SCAN+rVV10 has another shape or spin than HSE06, and rev-vdW-DF2 starts from that. At the charge 0 the same atoms were 1.7 eV lower as another defect, in HSE06, which isn't counted.", "HSE06": 0.19, "screened hybrid": 0.24, "r²SCAN+rVV10": 0.25, "rev-vdW-DF2": 0.18}, {"member": "Si_i", "note": "HSE06's gap is 2.08 eV. At the charge -1 the carrier is lower when spread over the cell in HSE06 and r²SCAN+rVV10, where a higher state that holds it is counted. At the charge 0 the same atoms were 1.3 eV lower as another defect, in HSE06, which isn't counted. At the charge -1 the same atoms were 2.9 eV lower as another defect, in r²SCAN+rVV10's rough search, which isn't counted. This interstitial is highly metastable, and pushes one of the host's atoms off its site at only some charges. Each form is the lowest that stayed inside the sheet, so its levels and its stable and mid-gap charges may join different centres, and depend on which forms count.", "HSE06": 1.38, "screened hybrid": 1.37, "r²SCAN+rVV10": 1.26, "rev-vdW-DF2": 1.18}, {"member": "P_i", "note": "HSE06's gap is 2.08 eV. The defect overlaps its images, so this value depends on the cell's size. In r²SCAN+rVV10 it moves by -0.16 eV from Γ to the zone's boundary. In r²SCAN+rVV10, rev-vdW-DF2 and r²SCAN+rVV10 with spin–orbit coupling a carrier spreads over the cell, unlike in HSE06. At the charge 0 the same atoms were 3.3 eV lower as another defect, in HSE06, which isn't counted. At the charge -1 the same atoms were 4.3 eV lower as another defect, in r²SCAN+rVV10's rough search, which isn't counted. This interstitial is highly metastable, and pushes one of the host's atoms off its site at only some charges. Each form is the lowest that stayed inside the sheet, so its levels and its stable and mid-gap charges may join different centres, and depend on which forms count.", "HSE06": 0.9, "screened hybrid": 0.83, "r²SCAN+rVV10": 0.75, "rev-vdW-DF2": 0.68}, {"member": "Ti_i", "note": "HSE06's gap is 2.08 eV. At the charge 0 the same atoms were 0.9 eV lower as another defect, in HSE06, which isn't counted. At the charge -1 the same atoms were 0.2 eV lower as another defect, in r²SCAN+rVV10's rough search, which isn't counted.", "HSE06": 0.8, "screened hybrid": 0.84, "r²SCAN+rVV10": 0.83, "rev-vdW-DF2": 0.84}, {"member": "V_i", "note": "HSE06's gap is 2.08 eV. At the charge 0 the same atoms were 0.5 eV lower as another defect, in HSE06, which isn't counted.", "HSE06": 1.06, "screened hybrid": 1.03, "r²SCAN+rVV10": 0.97, "rev-vdW-DF2": 0.94}, {"member": "Cr_i", "note": "HSE06's gap is 2.08 eV. At the charge 0 the same atoms were 2.1 eV lower as another defect, in HSE06, which isn't counted.", "HSE06": 0.71, "screened hybrid": 0.81, "r²SCAN+rVV10": 0.79, "rev-vdW-DF2": 0.79}, {"member": "Mn_i", "note": "HSE06's gap is 2.08 eV. At the charge 0, r²SCAN+rVV10 has another shape or spin than HSE06, and rev-vdW-DF2 starts from that. At the charge 0 the same atoms were 1.7 eV lower as another defect, in HSE06, which isn't counted.", "HSE06": 0.71, "screened hybrid": 0.73, "r²SCAN+rVV10": 0.76, "rev-vdW-DF2": 0.77}, {"member": "Fe_i", "note": "HSE06's gap is 2.08 eV. At the charge 0 the same atoms were 0.5 eV lower as another defect, in HSE06, which isn't counted. ", "HSE06": 0.68, "screened hybrid": 0.59, "r²SCAN+rVV10": 0.47, "rev-vdW-DF2": 0.24}, {"member": "Co_i", "note": "HSE06's gap is 2.08 eV. At the charge 0 the same atoms were 0.5 eV lower as another defect, in HSE06, which isn't counted.", "HSE06": 0.56, "screened hybrid": 0.33, "r²SCAN+rVV10": 0.19, "rev-vdW-DF2": -0.03}, {"member": "Ni_i", "note": "HSE06's gap is 2.08 eV. At the charge 0 the same atoms were 0.4 eV lower as another defect, in HSE06, which isn't counted.", "HSE06": 1.03, "screened hybrid": 1.02, "r²SCAN+rVV10": 0.97, "rev-vdW-DF2": 0.92}, {"member": "Se_i", "note": "HSE06's gap is 2.08 eV. At the charge 0 the same atoms were 4.9 eV lower as another defect, in HSE06, which isn't counted. At the charge -1 the same atoms were 2.1 eV lower as another defect, in r²SCAN+rVV10's rough search, which isn't counted.", "HSE06": 0.8, "screened hybrid": 0.79, "r²SCAN+rVV10": 0.78, "rev-vdW-DF2": 0.76}, {"member": "Nb_i", "note": "HSE06's gap is 2.08 eV. At the charge 0 the same atoms were 1.6 eV lower as another defect, in HSE06, which isn't counted. At the charge -1 the same atoms were 0.8 eV lower as another defect, in r²SCAN+rVV10's rough search, which isn't counted.", "HSE06": 0.54, "screened hybrid": 0.64, "r²SCAN+rVV10": 0.62, "rev-vdW-DF2": 0.57}, {"member": "Mo_i", "note": "HSE06's gap is 2.08 eV. At the charge 0 the same atoms were 1.4 eV lower as another defect, in HSE06, which isn't counted.", "HSE06": 0.79, "screened hybrid": 0.82, "r²SCAN+rVV10": 0.79, "rev-vdW-DF2": 0.76}, {"member": "Ru_i", "note": "HSE06's gap is 2.08 eV. At the charge 0 the same atoms were 0.5 eV lower as another defect, in HSE06, which isn't counted. At the charge -1 the same atoms were 0.6 eV lower as another defect, in r²SCAN+rVV10's rough search, which isn't counted.", "HSE06": 0.23, "screened hybrid": 0.28, "r²SCAN+rVV10": 0.31, "rev-vdW-DF2": 0.34}, {"member": "Pd_i", "note": "HSE06's gap is 2.08 eV. At the charge 0 the same atoms were 3.7 eV lower as another defect, in HSE06, which isn't counted. At the charge -1 the same atoms were 2.4 eV lower as another defect, in r²SCAN+rVV10's rough search, which isn't counted. This interstitial is highly metastable, and pushes one of the host's atoms off its site at only some charges. Each form is the lowest that stayed inside the sheet, so its levels and its stable and mid-gap charges may join different centres, and depend on which forms count.", "HSE06": 0.51, "screened hybrid": 0.59, "r²SCAN+rVV10": 0.51, "rev-vdW-DF2": 0.63}, {"member": "Hf_i", "note": "HSE06's gap is 2.08 eV. At the charge 0 the same atoms were 1.5 eV lower as another defect, in HSE06, which isn't counted.", "HSE06": 0.87, "screened hybrid": 0.88, "r²SCAN+rVV10": 0.87, "rev-vdW-DF2": 0.86}, {"member": "Ta_i", "note": "HSE06's gap is 2.08 eV. At the charge 0 the same atoms were 2.1 eV lower as another defect, in HSE06, which isn't counted. At the charge -1 the same atoms were 0.7 eV lower as another defect, in r²SCAN+rVV10's rough search, which isn't counted.", "HSE06": 0.44, "screened hybrid": 0.52, "r²SCAN+rVV10": 0.5, "rev-vdW-DF2": 0.46}, {"member": "W_i", "note": "HSE06's gap is 2.08 eV. At the charge 0 the same atoms were 1.5 eV lower as another defect, in HSE06, which isn't counted.", "HSE06": 0.83, "screened hybrid": 0.85, "r²SCAN+rVV10": 0.82, "rev-vdW-DF2": 0.79}, {"member": "Re_i", "note": "HSE06's gap is 2.08 eV. At the charge 0 the same atoms were 1.4 eV lower as another defect, in HSE06, which isn't counted. This interstitial is highly metastable, and pushes one of the host's atoms off its site at only some charges. Each form is the lowest that stayed inside the sheet, so its levels and its stable and mid-gap charges may join different centres, and depend on which forms count.", "HSE06": 0.32, "screened hybrid": 0.23, "r²SCAN+rVV10": 0.33, "rev-vdW-DF2": 0.12}, {"member": "Pt_i", "note": "HSE06's gap is 2.08 eV. At the charge 0 the same atoms were 1.4 eV lower as another defect, in HSE06, which isn't counted. At the charge -1 the same atoms were 1.7 eV lower as another defect, in r²SCAN+rVV10's rough search, which isn't counted.", "HSE06": 0.67, "screened hybrid": 0.7, "r²SCAN+rVV10": 0.72, "rev-vdW-DF2": 0.7}, {"member": "Au_i", "note": "Its atoms didn't stay as named."}], "agreement": {"margin": 0.1, "all methods": {"on_each_member's_sign": {"agree": 24, "disagree": 0, "too_close_to_tell": 1}, "on_each_pair's_order": {"agree": 214, "disagree": 10, "too_close_to_tell": 76}}, "screened hybrid against HSE06": {"on_each_member's_sign": {"agree": 25, "disagree": 0}, "on_each_pair's_order": {"agree": 233, "disagree": 1, "too_close_to_tell": 66}, "mean_difference": 0.0048, "mean_absolute_difference_as_percent_of_the_mean_size": 7.2, "mean_absolute_difference_in_changes_between_members_as_percent_of_their_mean_size": 20.6}, "r²SCAN+rVV10 against HSE06": {"on_each_member's_sign": {"agree": 25, "disagree": 0}, "on_each_pair's_order": {"agree": 227, "disagree": 4, "too_close_to_tell": 69}, "mean_difference": -0.0276, "mean_absolute_difference_as_percent_of_the_mean_size": 10.7, "mean_absolute_difference_in_changes_between_members_as_percent_of_their_mean_size": 30.7}, "rev-vdW-DF2 against HSE06": {"on_each_member's_sign": {"agree": 24, "disagree": 0, "too_close_to_tell": 1}, "on_each_pair's_order": {"agree": 216, "disagree": 10, "too_close_to_tell": 74}, "mean_difference": -0.082, "mean_absolute_difference_as_percent_of_the_mean_size": 18.0, "mean_absolute_difference_in_changes_between_members_as_percent_of_their_mean_size": 50.0}}}]}